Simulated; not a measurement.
{"formula": "AlN", "space_group": "P6_3mc", "property": "surface energy and band edges", "of": {"face": "(1 0 -1 1)", "terminations": ["Al, with N at 0.59 Å and N at 0.80 Å beneath it as cut", "N, with Al at 0.59 Å and Al at 0.80 Å beneath it as cut"]}, "method": {"name": "r²SCAN on a slab", "program": "dft"}, "notes": ["The cut breaks 15.5 Al–N (1.89 to 1.90 Å) bonds per nm², for the two new faces together.", "The slab's two sides differ, so its energy and stress are their means, and any pair of numbers is in the order of the terminations.", "The slab is bare and stoichiometric. A learned potential (PET-OMat) chose its cut.", "The remaining notes are on the crystal's structure and ground state.", "A crystal with this formula and space group has been made, but this one began from another, predicted structure, and needn't have the same arrangement of atoms.", "The gap in r²SCAN is typically 20 to 30% too narrow, by our tests."], "caution": "Some of these results are doubtful; see the notes after them.", "values": {"mean_surface_energy_J_per_m2": null, "ionisation_energy_eV": null, "electron_affinity_eV": null}, "structure": {"cell": {"a": 3.097, "c": 10.034}, "sites": [["Al", "2a", 0, 0, 0], ["Al", "2b", "1/3", "2/3", 0.2489], ["N", "2a", 0, 0, 0.3105], ["N", "2b", "1/3", "2/3", 0.0605]], "relaxed_in": "r²SCAN", "starting_structure": "a calculated one from the Open Quantum Materials Database", "slab": {"atoms": 48, "thickness_A": 15.5, "surface_cell": {"a": 3.1, "b": 10.5, "gamma": 81.5}}}, "ground_state": {"method": "r²SCAN", "program": "dft", "energy_above_hull_meV_per_atom": 13, "magnetic_order": "none"}, "notes_on_the_results": {"notes": ["As cut, the slab has an electric field inside, from a polar cut or from charge that passes between its sides, and it wasn't relaxed. Another termination of this face needn't have one. Such a field tilts a slab's levels, and makes its energy depend on its thickness. So its figures are unreliable, and none is given as a value.", "The remaining notes are on the crystal's structure and ground state.", "The crystal lies 13 meV per atom above another structure of this formula, a measured one (COD 9008860) in space group P6_3mc too but with its atoms arranged differently."], "on_the_method": {"known_error": "None applies, since it gives no value."}}, "run_times": {"this_property": ["The learned potential PET-OMat, first guess at the structure, which DFT may not use (8 atoms): 13 s on 4 vCPUs (AMD EPYC).", "The learned potential PET-OMat, screening and relaxations of candidate slabs, 4 runs (at most 128 atoms): from 26 s (1 face) to 7.1 min (14 faces) on 16 vCPUs (AMD EPYC), summing to 9.6 min.", "r²SCAN relaxation in a fixed cell, 4 runs (cell with vacuum): from 11 s (32 atoms, 12 k-points, 5 steps) to 27 s (88 atoms, 6 k-points, 4 steps) on 16 vCPUs (AMD EPYC), summing to 72 s.", "r²SCAN single point, 12 runs: from 5 s (8 atoms, 147 k-points) to 2.3 min (8 atoms, 2,808 k-points) on 4 vCPUs, summing to 6.7 min.", "r²SCAN single point, 4 runs (cell with vacuum): from 17 s (24 atoms, 324 k-points) to 1.8 min (48 atoms, 108 k-points) on 16 vCPUs (AMD EPYC), summing to 2.7 min.", "r²SCAN single point with band energies, 2 runs (cell with vacuum): 32 s (48 atoms, 14 k-points, bands at 23 k-points) and 48 s (88 atoms, 8 k-points, bands at 18 k-points) on 16 vCPUs (AMD EPYC).", "r²SCAN single point with band energies, 2 runs (8 atoms, bands at 1 k-point): 4 s (72 k-points) and 5 s (98 k-points) on 4 vCPUs.", "HSE06 single point (8 atoms, 72 k-points): 5 s on 16 vCPUs (AMD EPYC).", "HSE06 single point, 2 runs (cell with vacuum): 2.7 min (32 atoms, 8 k-points) and 5.6 min (56 atoms, 6 k-points) on 16 vCPUs (AMD EPYC).", "Together these used 6.7 vCPU-hours.", "These runs were for 4 cuts of its faces together."]}}